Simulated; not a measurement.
{"formula": "NbNi4Au", "space_group": "F-43m", "property": "relaxed structure and formation energy", "method": {"name": "r²SCAN", "program": "our DFT code", "known_error": "On alloys and other crystals with few anions or none in our tests, it missed measured formation enthalpies by 0.05 eV per atom and volumes by 1.5% on average. Its competing phases and elements may have used one too. Put on one zero, their energies agreed within 0.13 meV per atom in nine of ten, but about one magnetic run in fifty ended in another state."}, "notes": ["A learned potential took the relaxation's first steps, and DFT finished it. No distortion of lower symmetry was looked for, except any that an order of spins or orbitals brings, so the crystal may be unstable against one.", "The values with spin–orbit coupling rest on a further run, with no atom moved. All the others leave it out. In our tests on six compounds, our DFT code and VASP differed by 0.01 eV per atom on average in the coupling's effect on the formation energy.", "The hull is built from a list of measured and predicted phases of these elements, in the same method. Most of those were relaxed by a learned potential and then loosely by DFT, which in a few left the potential's cell as it was.", "In our tests the cohesive energies of 22 transition metals missed by 0.4 eV per atom on average, and a compound carries its elements' errors in proportion.", "The states at the Fermi level are averaged over about 0.1 eV.", "The formation energy is relative to bcc Nb, ferromagnetic fcc Ni and fcc Au.", "Our list of phases has no other structure of this formula, so none was compared."], "structure": {"cell": {"a": 6.682}, "sites": [["Nb", "4a", 0, 0, 0], ["Ni", "16e", 0.6251, 0.6251, 0.6251], ["Au", "4c", 0.25, 0.25, 0.25]], "relaxed_in": "r²SCAN", "before_relaxation": {"source": "a calculated one from the Alexandria database", "space_group": "F-43m", "cell": {"a": 6.76}, "sites": [["Nb", "4a", 0, 0, 0], ["Ni", "16e", 0.6251, 0.6251, 0.6251], ["Au", "4c", 0.25, 0.25, 0.25]]}}, "values": {"formation_energy_eV_per_atom": -0.224, "energy_above_hull_meV_per_atom": 0, "cohesive_energy_eV_per_atom": 4.97, "band_gap_eV": 0.0, "states_at_fermi_level_per_eV_per_atom": 0.6, "unenhanced_sommerfeld_coefficient_mJ_per_K2_per_mol_of_atoms": 1.41, "density_g_per_cm3": 11.68, "volume_Å3_per_atom": 12.43, "magnetic_order": "none", "formation_energy_with_spin_orbit_eV_per_atom": -0.235, "band_gap_with_spin_orbit_eV": 0.0, "states_at_fermi_level_with_spin_orbit_per_eV_per_atom": 0.62, "dimensions_of_bonding": 3, "is_polar": false, "nearest_neighbours_Å": {"Ni–Ni": 2.36, "Nb–Ni": 2.77, "Ni–Au": 2.77}, "neighbours": {"Nb": "12 Ni at 2.77 Å and 4 Au at 2.89 Å", "Ni": "6 Ni at 2.36 Å, 3 Nb at 2.77 Å and 3 Au at 2.77 Å [icosahedron]", "Au": "12 Ni at 2.77 Å and 4 Nb at 2.89 Å"}, "lowest_mixture_of_other_formulas": [{"formula": "NbNi3", "space_group": "Pmmn", "share_of_atoms": 0.667, "formation_energy_eV_per_atom": -0.281, "structure_is_from": "the Materials Project"}, {"formula": "Au", "share_of_atoms": 0.167}, {"formula": "Ni", "share_of_atoms": 0.167}], "energy_above_that_mixture_meV_per_atom": -37}, "notes_on_the_results": {"notes": ["The relaxed crystal is itself among the listed phases, one from Alexandria.", "No lower state came from starting with parallel or opposed spins. The relaxation ended with a net 0.12 μB in its cell of 6 atoms, which counts as only a trace, so the final run had no spin."]}, "run_times": {"relaxation_and_ground_state": ["The learned potential PET-OMat, first guess at the structure, which DFT may not use (6 atoms): 7 s on 4 vCPUs (AMD EPYC).", "Our DFT code, r²SCAN single point, 12 runs: from 7 s (6 atoms, 432 k-points, light settings) to 42 s (12 atoms, 256 k-points, spin-polarised, light settings) on 4 vCPUs (AMD EPYC), summing to 3.9 min.", "Our DFT code, r²SCAN relaxation, 2 runs (6 atoms, 8×8×8 k-mesh, spin-polarised, 5 steps): 26 to 30 s each on 4 vCPUs (AMD EPYC).", "Our DFT code, r²SCAN single point with band energies (6 atoms, 9×9×9 k-mesh, bands at 108 k-points): 20 s on 4 vCPUs (AMD EPYC).", "Our DFT code, r²SCAN single point with density of states (6 atoms, 6×6×6 k-mesh, 12×12×12 k-mesh for the density of states): 13 s on 4 vCPUs (AMD EPYC).", "Our DFT code, r²SCAN+SOC single point with density of states (6 atoms, 6×6×6 k-mesh, 12×12×12 k-mesh for the density of states): 10 s on 16 vCPUs (AMD EPYC).", "Together these used 24 vCPU-minutes."]}}